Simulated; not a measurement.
{"formula": "Cu2(PO4)F", "space_group": "C2/c", "property": "vacancy", "of": {"defect": "Cu vacancy", "site": ["Cu", "8f", 0.0618, 0.2422, 0.0026], "charge": 0}, "method": {"name": "r²SCAN supercell, relaxed in a fixed cell", "program": "dft", "known_error": "In 25 pure metals the vacancy's energy was 0.3 eV from the measured one on average and up to 1.1 eV off, and five vacancies other than O's in compounds with a gap were 0.2 to 1.1 eV too low; no alloy or metallic compound was checked, and of magnetic compounds only two oxides, whose O vacancies were 0.3 and 0.9 eV too high."}, "notes": ["It is in an antiferromagnetic supercell of 128 atoms that repeats every 11.7 Å.", "In the compound the chemical potential of Cu is at most its element's, and wherever it is lower, the vacancy costs less by as much.", "Only the neutral defect was calculated, though in a crystal with a gap a charged one may cost less.", "An element's sites are numbered in the order in which the structure lists them.", "The remaining notes are on the crystal's structure and ground state.", "r²SCAN can choose the wrong magnetic order, or give one to a crystal that really has none."], "caution": "Some of these results are doubtful; see the notes after them.", "values": {"formation_energy_with_its_atom_put_in_its_element_eV": 3.53, "the_same_with_no_atom_moved_eV": 4.81, "element_as": "fcc Cu (space group Fm-3m)", "change_of_net_moment_muB": 1.0}, "structure": {"cell": {"a": 12.71, "b": 6.179, "c": 10.051, "beta": 119.2}, "sites": [["Cu", "8f", 0.0618, 0.2422, 0.0026], ["Cu", "8f", 0.1524, 0.3832, 0.3489], ["P", "8f", 0.1717, 0.1082, 0.8013], ["O", "8f", 0.0769, 0.0738, 0.6349], ["O", "8f", 0.137, 0.3046, 0.8679], ["O", "8f", 0.1824, 0.0853, 0.402], ["O", "8f", 0.2041, 0.3466, 0.1889], ["F", "8f", 0.0256, 0.3794, 0.4042]], "relaxed_in": "r²SCAN", "starting_structure": "a measured one from the Crystallography Open Database"}, "ground_state": {"method": "r²SCAN", "program": "dft", "energy_above_hull_meV_per_atom": 0, "magnetic_order": "antiferromagnetic"}, "notes_on_the_results": {"notes": ["Of the sites that DFT relaxed, the cheapest is Cu1.", "Relaxing moves the nearest atoms: 3 O by 0.19 Å outwards on average; 1 F by 0.13 Å outwards.", "The crystal's gap in r²SCAN is 1.16 eV, and the vacancy leaves 2.0 empty states about 0.1 eV above the valence band.", "Many real oxides, nitrides and halides trap a hole on one or two anions beside a cation's vacancy, and a functional without exact exchange tends to spread it. So such a vacancy's empty levels may lie much deeper in the gap, and nothing here shows that it is a shallow acceptor.", "A learned potential (PET-OMat) gave DFT its first guesses, and found no other low minimum by pushing the atoms around this vacancy. 12 further starting structures for DFT, on three of the sites, had a new bond between two of the vacancy's anions. Those gave no clearly lower form. Also relaxed: another Cu1, 0.03 eV higher (its largest move is F's 0.37 Å and its shortest new contact is Cu–F at 1.99 Å); Cu2, 0.10 eV higher (its largest move is F's 0.50 Å and its shortest new contact is Cu–F at 2.07 Å); another Cu2, 0.15 eV higher (its largest move is F's 0.50 Å and its shortest new contact is Cu–F at 2.06 Å).", "The remaining notes are on the crystal's structure and ground state.", "Without a U, the gap in r²SCAN of a compound with moments on an open d shell can be several times too narrow."]}, "run_times": {"this_property": ["The learned potential PET-OMat, relaxations of a supercell with a vacancy (127 atoms, 4 defect positions): 5.0 min on 16 vCPUs (Intel Xeon).", "r²SCAN relaxation in a fixed cell, 20 runs (8 k-points, spin-polarised): from 3.0 min (128 atoms, 6 steps) to 11 min (127 atoms, 11 steps) on 16 vCPUs, summing to 1.9 h.", "r²SCAN single point, 28 runs (spin-polarised): from 34 s (64 atoms, 16 k-points) to 4.6 min (127 atoms, 18 k-points) on 16 vCPUs (AMD EPYC), summing to 62 min.", "Together these used 47 vCPU-hours.", "Its runs, timed or not, include those on the perfect crystal, but not any shared ones behind its element's energy."]}}